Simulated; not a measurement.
{"formula": "HoOCl", "space_group": "P4/nmm", "property": "band gap under pressure", "method": {"name": "r²SCAN, from cells of slightly less and more volume with the shape and atoms relaxed, at 0 K", "program": "our DFT code", "known_error": "In our tests of r²SCAN on nine mostly stiff crystals without moments, the gap's dE/d ln V was on average 1.0 eV from the measured one and its dE/dP 7 meV per GPa, though a soft crystal's error per GPa can be many times that; none of those tests used our PAW files with 4f in the core."}, "notes": ["The remaining notes are on the crystal's structure and ground state.", "A real form can lie above another if it is made at high pressure or temperature. DFT can also misrank two forms, as r²SCAN puts rutile above anatase, and hcp Co above bcc.", "Ho is calculated as trivalent, with its 4f electrons held in the core, so their moment and levels are left out. Its PAW file is pslibrary's, regenerated with an added f projector that was set by agreement with VASP.", "The gap in r²SCAN is usually too narrow, but the 4f levels that are left out, above all Pr's and Tb's, can really lie inside a wide gap, and make the real one narrower still."], "caution": "Some of these results are doubtful; see the notes after them.", "values": {"gap_slope_with_pressure_meV_per_GPa": null, "gap_slope_with_log_volume_eV": null, "least_direct_gap_slope_with_log_volume_eV": null, "hydrostatic_bulk_modulus_GPa": 69.0}, "structure": {"origin_choice": 2, "cell": {"a": 3.851, "c": 6.69}, "sites": [["Ho", "2c", 0.25, 0.25, 0.1661], ["O", "2a", 0.75, 0.25, 0], ["Cl", "2c", 0.25, 0.25, 0.6309]], "relaxed_in": "r²SCAN", "starting_structure": "a measured one from the Crystallography Open Database"}, "ground_state": {"method": "r²SCAN", "program": "our DFT code", "energy_above_hull_meV_per_atom": 24, "band_gap_eV": 5.71, "magnetic_order_without_4f_moments": "none"}, "notes_on_the_results": {"notes": ["With 2% less and more volume (steps of 0.02 in ln V), and the shape and atoms relaxed, the pressure changes by +1.65 and −1.11 GPa, which is a bulk modulus of 69.0 GPa. Each 1% of volume changes a by 0.05% and c by 0.89%.", "The r²SCAN gap changes by −96 meV when squeezed and by −63 meV when stretched. Those make no single slope. The squeezed side alone gives a dE/d ln V of 4.79 eV and the stretched side −3.16, and neither counts as a result.", "The least direct gap changes by −96 meV when squeezed and by −63 meV when stretched. Those make no single slope. The squeezed side alone gives a dE/d ln V of 4.79 eV and the stretched side −3.16, and neither counts as a result.", "The remaining notes are on the crystal's structure and ground state.", "The crystal lies 24 meV per atom above another structure of this formula, one built by analogy with a form of DyOCl, in space group R-3m."]}, "run_times": {"this_property": ["Our DFT code, r²SCAN relaxation in a fixed cell, 7 runs (6 atoms, 384 k-points): from 10 s (1 step) to 24 s (4 steps) on 4 vCPUs (AMD EPYC), summing to 1.9 min.", "Our DFT code, r²SCAN single point with band energies, 3 runs (6 atoms, 100 k-points, bands at 43 k-points): 6 to 8 s each on 4 vCPUs (AMD EPYC), summing to 21 s.", "Together these used 9.0 vCPU-minutes."]}}